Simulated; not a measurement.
{"formula": "La3Ir2PtZn3", "space_group": "P-62m", "property": "optical response and colour of a metal", "method": {"name": "r²SCAN", "program": "dft", "known_error": "In our tests on 21 metals, its reflectance near 633 nm missed the measured one by 4 percentage points in the median, but by 19 to 28 in copper, TiN and AuAl₂, and in an earlier test by 38 in VN."}, "notes": ["The spectrum is that of independent particles, without local fields or spin–orbit coupling. The free electrons' damping isn't calculated, but taken as 0.1 eV. The transitions between bands are smeared by 0.1 eV, and their lifetimes, which would smooth peaks and dips, are left out.", "A reflectance is a flat surface's at normal incidence, and the colour is that of its mirror reflection in daylight. They and ε are means over polarisations. The film is free-standing and has that mean ε, and the sunlight is AM1.5G. The sphere is far smaller than the wavelength, and a value for a range is a mean over photon energy.", "r²SCAN misplaces the f levels of La, so the transitions from or to them are unreliable.", "The lowest plasmon is taken as the first energy at which ε₁ rises through zero with an ε₂ under 2, or under 5 if that zero is sharp. The strongest peak of energy loss can lie far higher. Over 8 eV ε₁ often grazes zero, so the plasmon can be many eV wide, and another zero could have counted. Its energy hasn't been tested against measurement."], "structure": {"cell": {"a": 7.366, "c": 4.035}, "sites": [["La", "3f", 0.4201, 0, 0], ["Ir", "2d", "1/3", "2/3", 0.5], ["Pt", "1a", 0, 0, 0], ["Zn", "3g", 0.766, 0, 0.5]], "relaxed_in": "r²SCAN", "starting_structure": "a calculated one from the Open Quantum Materials Database"}, "values": {"unscreened_plasma_energy_of_free_electrons_eV": 3.31, "least_unscreened_plasma_energy_over_polarisations_eV": 2.89, "polarisation_of_plasmon_and_onset": "along c", "lowest_plasmon_eV": 12.88, "interband_onset_eV": null, "reflectance_percent": {"450 nm": 52, "550 nm": 54, "633 nm": 57, "650 nm": 58}, "permittivity_at_633_nm": {"ε1": -2.5, "ε2": 21}, "interband_ε2": {"0.5 eV": 84, "0.75 eV": 48, "1 eV": 41, "1.25 eV": 37, "1.5 eV": 29, "2 eV": 21, "3 eV": 14, "5 eV": 8.2}, "plasmonic_quality_−ε1/ε2_at_633_nm": 0.12, "colour_CIELAB": {"L*": 79, "a*": 2, "b*": 2, "C*": 3}, "sunlight_absorbed_by_an_opaque_piece_percent": 40, "daylight_through_a_10_nm_film_percent": 24, "width_of_hyperbolic_range_eV": 0.0, "absorption_of_a_small_sphere_in_water_um2_per_um3": {"400 to 700 nm": 16, "700 to 1350 nm": 4.5}, "mean_interband_ε2_from_800_to_2500_nm": 44}, "ground_state": {"method": "r²SCAN", "program": "dft", "energy_above_hull_meV_per_atom": 10, "magnetic_order": "none"}, "notes_on_the_results": {"notes": ["The free electrons' plasma energy is 3.31 eV (2.9 across c and 4.0 along c). The plasmon is given for light polarised along c, where the crystal conducts best. That polarisation's ε₁ first rises through zero at 1.14 eV, but with an ε₂ of 25 that is too damped to count as a plasmon. The lowest zero that is sharp, or has little loss, is the plasmon at 12.88 eV.", "For light polarised along c, the ε₂ of the transitions between bands is already over 1 at 0.3 eV, the lowest energy that is looked at, so no onset is given. A clear window, in which it stays under 1 just above the plasmon, is looked for only where the plasmon lies under 5 eV.", "At 633 nm, by axis, ε is −4.4 + 18i across c and 1.1 + 27i along c.", "The absorption of a small sphere of it in water has no strong, clear peak between 0.5 and 5 eV, but rises to 61 μm² per μm³ by 5 eV. The sphere's plasmon needs ε₁ near −3.5 and a small ε₂.", "From 1.14 eV to 2.02 eV, ε₁ is negative for one polarisation and positive for another, and that is the widest of several such stretches. But to count as hyperbolic it has to be larger in size than ε₂ in both, and no such range is 0.05 eV wide. Within that stretch it comes nearest at 1.64 eV, where ε is −13 + 23i across c and 10 + 25i along c."]}, "run_times": {"this_property": ["r²SCAN single point with independent-particle optics (9 atoms, 396 k-points, 168 bands, k·p interpolation between the k-points): 2.3 min on 4 vCPUs (AMD EPYC)."]}}